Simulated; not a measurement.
{"formula": "Li2MnSiO4", "space_group": "Pmn2_1", "property": "dielectric response", "method": {"name": "r²SCAN+U (U = 1.7 eV on Mn) finite displacements for the vibrations and the Born charges, by forces and Berry phases, and HSE06 perturbation theory for the electronic permittivity, at 0 K, in its magnetic order and averaged over that order's domains", "program": "dft", "known_error": "In our tests of this method on magnetic insulators in which HSE06 gave a value, most of them with a U, the electronic permittivity was typically 5% from the measured one (12 crystals, whose mean errors reached 10%), and the static one typically 7% (15, many measured at room temperature, whose mean errors reached 21%)."}, "notes": ["Perturbation theory here doesn't take r²SCAN with spin, so the electronic permittivity is HSE06's, on the same structure.", "The indices and the reflectance, at normal incidence, hold well below the gap and above the vibrations, and the polarisability is by Clausius and Mossotti's relation. A single permittivity is a mean over directions, and the single index and the reflectance follow from the mean electronic permittivity. The principal indices are listed lowest first, and the birefringence is their spread.", "Tensors have x along a and y in the plane of a and b, and a Born tensor is that of the atom at its site's listed position, with a row for each direction of the field. An element's sites are numbered in the structure's order.", "The listed frequencies are harmonic, at Γ and transverse, with each degenerate set given once. Stability away from Γ wasn't calculated.", "The static permittivity is for a cell that keeps its shape, so it leaves out any part from a piezoelectric strain.", "The remaining notes are on the crystal's structure and ground state.", "In our tests on oxides of divalent Mn or Ni, the gap in r²SCAN with a U was mostly too narrow, by up to 1.8 eV.", "r²SCAN+U can choose the wrong magnetic order, or give one to a crystal that really has none."], "structure": {"cell": {"a": 6.312, "b": 5.343, "c": 4.968}, "sites": [["Li", "4b", 0.2492, 0.1691, 0], ["Mn", "2a", 0, 0.3297, 0.4971], ["Si", "2a", 0, 0.6793, 0.0071], ["O", "2a", 0, 0.3839, 0.913], ["O", "2a", 0, 0.6875, 0.3365], ["O", "4b", 0.2118, 0.8212, 0.8932]], "relaxed_in": "r²SCAN+U (U = 1.7 eV on Mn)", "starting_structure": "a measured one from the Crystallography Open Database"}, "values": {"static_permittivity": 6.4, "electronic_permittivity": 2.84, "ionic_permittivity": 3.56, "refractive_index": 1.68, "principal_refractive_indices": [1.655, 1.698, 1.7], "birefringence": 0.045, "reflectance_below_the_gap": 0.065, "electronic_polarisability_Å3_per_formula_unit": 7.6, "static_permittivity_tensor": [[6.34, 0, 0], [0, 5.8, 0], [0, 0, 7.06]], "electronic_permittivity_tensor": [[2.89, 0, 0], [0, 2.74, 0], [0, 0, 2.88]], "born_charges_e": [{"site": "Li", "mean": 1.04, "tensor": [[0.95, 0.02, 0.01], [0.01, 1.12, 0.01], [-0.02, -0.05, 1.04]]}, {"site": "Mn", "mean": 2.11, "tensor": [[2.33, 0, 0], [0, 1.78, -0.02], [0, -0.18, 2.22]]}, {"site": "Si", "mean": 2.93, "tensor": [[3.24, 0, 0], [0, 2.59, -0.12], [0, 0.26, 2.96]]}, {"site": "O1", "mean": -1.78, "tensor": [[-1.41, 0, 0], [0, -1.87, -0.28], [0, -0.34, -2.05]]}, {"site": "O2", "mean": -1.76, "tensor": [[-1.39, 0, 0], [0, -1.62, 0.19], [0, 0.13, -2.27]]}, {"site": "O3", "mean": -1.79, "tensor": [[-2.33, -0.15, 0.13], [-0.16, -1.56, 0.17], [0.13, 0.09, -1.47]]}], "infrared_active_frequencies_cm-1": [135, 151, 201, 201, 202, 234, 253, 303, 341, 352, 368, 400, 412, 413, 425, 429, 435, 442, 456, 480, 487, 490, 511, 514, 517, 530, 573, 586, 820, 830, 867, 882, 884, 886, 922], "permittivity_that_each_adds": [0.0, 0.0, 0.05, 0.2, 0.16, 0.42, 0.06, 0.0, 0.05, 0.0, 0.03, 0.07, 0.35, 0.39, 0.0, 0.0, 0.08, 0.23, 0.06, 0.01, 0.09, 0.45, 0.15, 0.0, 0.1, 0.08, 0.02, 0.01, 0.0, 0.01, 0.08, 0.23, 0.05, 0.1, 0.06], "other_optical_frequencies_cm-1": [112, 193, 268, 329, 391, 406, 451, 458, 544, 911], "highest_polar_longitudinal_frequency_cm-1": 1002}, "ground_state": {"method": "r²SCAN+U", "program": "dft", "energy_above_hull_meV_per_atom": 0, "magnetic_order": "antiferromagnetic"}, "notes_on_the_results": {"notes": ["Of the 3.56 that the ions add to the mean permittivity, 0.45 comes from the vibration at 490 cm⁻¹ (kinetic energy 77% Li and 23% O), 0.42 from that at 234 cm⁻¹ (55% Mn, 25% O and 16% Si) and 0.39 from that at 413 cm⁻¹ (64% Li and 25% O). The lowest vibration that adds 0.1 or more is at 201 cm⁻¹ (52% O and 37% Mn), and adds 0.20. The polar vibrations' mean frequency, weighted by what each adds and taken over inverse squares, is 348 cm⁻¹.", "The lowest optical vibration's kinetic energy is 65% Mn and 26% O, and the highest one's 59% O and 40% Si.", "For comparison, the crystal was relaxed again and calculated wholly in PBEsol, with a U of 3.9 eV on Mn. Its volume there is 0.4% larger. Its gap on the k-mesh is then 3.65 eV. That gives a mean electronic permittivity of 3.10 and a static one of 6.76, with the lowest vibration at 108 cm⁻¹. That relaxation, and any run in PBEsol with phonons or Berry phases, count in this record's times, but not in its values."]}, "run_times": {"this_property": ["r²SCAN+U finite-difference Γ-point phonons with their ground state (32 atoms, 32 k-points, spin-polarised): 7.5 min on 16 vCPUs (Intel Xeon).", "r²SCAN+U single point with Berry-phase polarisation, 49 runs (32 atoms, 4×4×4 k-mesh, spin-polarised): 14 to 60 s each on 16 vCPUs, summing to 25 min.", "HSE06 single point (32 atoms, 2×2×2 k-mesh, spin-polarised): 32 s on 16 vCPUs (Intel Xeon).", "HSE06 DFPT permittivity and Born charges with their ground state (32 atoms, 2×2×2 k-mesh, further k-points of its own for the field's response, spin-polarised): 8.1 min on 16 vCPUs (Intel Xeon).", "PBEsol+U single point (32 atoms, 32 k-points, spin-polarised): 21 s on 4 vCPUs (AMD EPYC).", "PBEsol+U single point (32 atoms, 5×5×5 k-mesh, spin-polarised): 21 s on 16 vCPUs (AMD EPYC).", "PBEsol+U relaxation (32 atoms, 32 k-points, spin-polarised, 6 steps): 16 s on 16 vCPUs (AMD EPYC).", "PBEsol+U single point with band energies, 2 runs (32 atoms, 5×5×5 k-mesh, spin-polarised): 23 s (bands at 16 k-points) and 45 s (bands at 73 k-points) on 16 vCPUs (AMD EPYC).", "PBEsol+U DFPT Γ-point phonons, permittivity and Born charges with their ground state (32 atoms, 32 k-points, further k-points of its own for the field's response, spin-polarised): 99 s on 16 vCPUs (Intel Xeon).", "Together these used 12 vCPU-hours."]}}